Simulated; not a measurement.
{"formula": "Ge5Se4S", "space_group": "C2/m", "property": "plasma frequency and Fermi velocity", "method": {"name": "r²SCAN", "program": "The DFT code and BoltzTraP2 26.3.1", "known_error": "In our tests on 28 metals, its plasma frequencies missed the measured ones by 13% in the median and were mostly too high, most of all in the magnets Fe and FeSn, at 1.7 and 2.6 times the measured."}, "caution": "Some of these results are doubtful; see the notes after them.", "values": {"plasma_frequency_eV": null, "rms_fermi_velocity_1e5_m_per_s": null, "resistivity_times_mean_free_path_1e-16_ohm_m2": null}, "structure": {"cell": {"a": 13.07, "b": 3.947, "c": 9.663, "beta": 119.5}, "sites": [["Ge", "2a", 0, 0, 0], ["Ge", "4i", 0.1965, 0, 0.7944], ["Ge", "4i", 0.4025, 0, 0.5953], ["Se", "4i", 0.1983, 0, 0.3027], ["Se", "4i", 0.3979, 0, 0.0983], ["S", "2c", 0, 0, 0.5]], "relaxed_in": "r²SCAN", "starting_structure": "a calculated one from the Alexandria database"}, "ground_state": {"method": "r²SCAN", "program": "dft", "energy_above_hull_meV_per_atom": 120, "magnetic_order": "none"}, "notes_on_the_results": {"notes": ["BoltzTraP2 interpolated the bands from 15721 irreducible k-points. The sums over the Fermi surface are at 300 K, without spin–orbit coupling. The plasma frequency is Drude's, unscreened. All electrons are taken to have one mean free path λ, which isn't calculated. Correlations that make electrons heavier are left out. The figures below failed a check, so they are only a guide, and aren't given as values.", "The plasma frequency is 0.22 eV at 7° from a, 0.22 along b and 0.22 at 7° from the normal to the ab plane, with a root mean square of 0.22. The root-mean-square velocity is 5.07 × 10⁵ m/s.", "The resistivity times λ is 5500 × 10⁻¹⁶ Ω m² at 8° from a, 5700 along b and 5800 at 8° from the normal to the ab plane, with a harmonic mean of 5700. A product of over 999 isn't given as a value, since it is only rough, and the k-mesh's noise can make it far too low.", "With under 0.02 states per eV and atom at the Fermi level the sums are unsure, since the k-meshes may miss or misjudge such small pockets of carriers. The valence and conduction bands overlap by next to nothing, if at all, so the number of carriers depends strongly on the temperature.", "These figures aren't settled: between the two densest k-meshes that were used, the plasma frequency differs by 6%.", "The remaining notes are on the crystal's structure and ground state.", "The ground state's bands, in r²SCAN, touch or overlap only slightly, and that functional can close a real gap."]}, "run_times": {"this_property": ["r²SCAN single point with band energies, 20 runs (10 atoms, 108 k-points): from 6 s (bands at 111 k-points) to 56 s (bands at 1,965 k-points) on 16 vCPUs, summing to 11 min.", "BoltzTraP2, band interpolation and Boltzmann transport, 4 runs (10 atoms): from 4 s (2 bands, 111 irreducible k-points) to 19 s (3 bands, 1,909 irreducible k-points) on 4 vCPUs (AMD EPYC), summing to 35 s.", "BoltzTraP2, band interpolation and Boltzmann transport, 2 runs (10 atoms): 54 s (4 bands, 5,408 irreducible k-points) and 13 min (3 bands, 15,721 irreducible k-points) on 32 vCPUs.", "Together these used 11 vCPU-hours."]}}